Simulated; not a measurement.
{"formula": "OsSb2", "space_group": "Pnnm", "property": "relaxed structure and ground state", "method": {"name": "PBEsol", "program": "dft", "in_general": "The crystal is relaxed with density functional theory in a plane-wave PAW code, using PBEsol, a GGA functional, with spin. DFT starts from a learned potential's guess (PET-MAD or PET-OMat) where that lies near the starting structure, and from the starting structure too where the guess goes far. A few collinear magnetic orders are tried wherever a moment survives, and the relaxation keeps the starting symmetry unless such an order lowers it. All this is at 0 K, for perfectly ordered crystals, without zero-point energy, spin–orbit coupling, a Hubbard U or long-range dispersion forces."}, "values": {"volume_Å3_per_atom": 21.27, "density_g_per_cm3": 11.29, "formation_energy_eV_per_atom": -0.018, "band_gap_eV": 0.32, "least_direct_gap_eV": 0.78, "magnetic_order": "none"}, "structure": {"cell": {"a": 5.954, "b": 6.688, "c": 3.205}, "sites": [["Os", "2a", 0, 0, 0], ["Sb", "4g", 0.1811, 0.3576, 0]], "relaxed_in": "PBEsol", "starting_structure": "a measured one from the Crystallography Open Database", "before_relaxation": {"space_group": "Pnnm", "cell": {"a": 5.938, "b": 6.696, "c": 3.204}, "sites": [["Os", "2a", 0, 0, 0], ["Sb", "4g", 0.1804, 0.3589, 0]]}}, "measured": ["Measured at 298 K: a = 5.938 Å, b = 6.696 Å and c = 3.204 Å (Bugaris et al., Inorganic Chemistry, 2014; COD 4340967). The relaxed volume is 0.2% larger. In the measured cell, the relaxed fractional coordinates put every atom within 0.01 Å of its measured place."], "notes_on_the_results": {"notes": ["Relaxed OsSb₂: space group Pnnm, 6 atoms in the primitive cell, 21.27 Å³ per atom, 11.29 g/cm³", "Neighbours: Os has 6 Sb (2 at 2.62 and 4 at 2.66 Å) and 2 Os at 3.20 Å. Sb has 3 Os (1 at 2.62 and 2 at 2.66 Å) and 3 Sb (1 at 2.88 and 2 at 3.20 Å).", "Formation energy: −0.018 eV per atom, from hcp Os (space group P6_3/mmc) and rhombohedral Sb (space group R-3m).", "Magnetism: no moments survive from a start with parallel spins.", "Band gap (PBEsol): 0.32 eV, indirect, from the zone-boundary point k = (0.5, 0.5, 0.5) to a point near k = (0, 0, 0.25). The least direct gap is 0.78 eV, at a point near k = (0, 0.23, 0.26). Here k is in the reciprocal axes of the conventional cell."]}, "run_times": {"this_calculation": ["PBEsol single point, 3 runs (6 atoms): from 6 s (72 k-points, spin-polarised) to 9 s (384 k-points) on 4 vCPUs (Intel Xeon), summing to 23 s.", "PBEsol relaxation (6 atoms, 144 k-points, 6 steps): 9 s on 4 vCPUs (Intel Xeon).", "PBEsol single point with band energies, 3 runs (6 atoms, 168 k-points): from 6 s (bands at 21 k-points) to 9 s (bands at 167 k-points) on 4 vCPUs (Intel Xeon), summing to 21 s.", "Together these used 3.5 vCPU-minutes."]}}